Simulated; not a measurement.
{"formula": "CaMg2Au4In", "space_group": "R-3m", "property": "plasma frequency and Fermi velocity", "method": {"name": "r²SCAN", "program": "The DFT code and BoltzTraP2 26.3.1", "known_error": "In our tests on 28 metals, its plasma frequencies missed the measured ones by 13% in the median and were mostly too high, most of all in the magnets Fe and FeSn, at 1.7 and 2.6 times the measured."}, "notes": ["BoltzTraP2 interpolated the bands from 144 irreducible k-points. The sums over the Fermi surface are at 300 K, without spin–orbit coupling. The plasma frequency is Drude's, unscreened. All electrons are taken to have one mean free path λ, which isn't calculated. Correlations that make electrons heavier are left out."], "structure": {"cell": {"a": 4.668, "c": 25.622}, "sites": [["Ca", "3a", 0, 0, 0], ["Mg", "6c", 0, 0, 0.245], ["Au", "6c", 0, 0, 0.1221], ["Au", "6c", 0, 0, 0.3901], ["In", "3b", 0, 0, 0.5]], "relaxed_in": "r²SCAN", "starting_structure": "a calculated one from the Alexandria database"}, "values": {"plasma_frequency_eV": 6.17, "rms_fermi_velocity_1e5_m_per_s": 9.64, "resistivity_times_mean_free_path_1e-16_ohm_m2": 12.9, "lowest_plasma_frequency_eV": 6.03, "highest_plasma_frequency_eV": 6.23, "resistivity_times_mean_free_path_along_best_axis_1e-16_ohm_m2": 12.6, "resistivity_times_mean_free_path_along_worst_axis_1e-16_ohm_m2": 13.6}, "ground_state": {"method": "r²SCAN", "program": "dft", "energy_above_hull_meV_per_atom": 97, "magnetic_order": "none"}, "notes_on_the_results": {"notes": ["The plasma frequency is 6.23 eV in the ab plane and 6.03 along c, with a root mean square of 6.17. On their own k-mesh, these sums have 0.32 states per eV and atom at the Fermi level.", "The resistivity times λ is 12.6 × 10⁻¹⁶ Ω m² in the ab plane and 13.6 along c, with a harmonic mean of 12.9."]}, "run_times": {"this_property": ["r²SCAN single point with band energies (8 atoms, 338 k-points, bands at 58 k-points): 20 s on 4 vCPUs (Intel Xeon).", "r²SCAN single point with band energies, 2 runs (8 atoms, 338 k-points): 12 s (bands at 144 k-points) and 26 s (bands at 320 k-points) on 16 vCPUs (Intel Xeon).", "BoltzTraP2, band interpolation and Boltzmann transport, 2 runs (8 atoms, 6 bands): 12 s (58 irreducible k-points) and 12 s (144 irreducible k-points) on 4 vCPUs (AMD EPYC).", "Together these used 13 vCPU-minutes."]}}